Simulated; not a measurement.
{"formula": "Rb3KTl2F6", "space_group": "C2/m", "property": "Bader charges", "method": {"name": "r²SCAN, with Bader's analysis of the density", "program": "our DFT code", "known_error": "In our tests on over 100 crystals, our DFT code's and VASP's mean charges of an element differed by 0.01 e in the median, and by about 0.3 e at most, in perchlorates, where our DFT code's match a calculation with all the electrons."}, "notes": ["A Bader charge is not an oxidation state: in a salt it's usually smaller, and in an alloy it also counts how the atoms share the space.", "Our own script averages the atoms' charges, and gives any maximum of the density on a bond between two like atoms of a non-metal or metalloid to those atoms.", "The values leave out spin–orbit coupling.", "The remaining notes are on the crystal's structure and ground state.", "Without spin–orbit coupling, the gap in r²SCAN of a halide of Tl or Pb is typically about 10% too narrow.", "With spin–orbit coupling a gap in r²SCAN is usually too narrow, so it needn't be nearer the real one than the gap without."], "structure": {"cell": {"a": 6.811, "b": 11.788, "c": 6.817, "beta": 109.48}, "sites": [["Rb", "2a", 0, 0, 0], ["Rb", "4g", 0, 0.3313, 0], ["K", "2d", 0, 0.5, 0.5], ["Tl", "4h", 0, 0.1659, 0.5], ["F", "4i", 0.2571, 0, 0.7453], ["F", "8j", 0.2434, 0.3377, 0.7437]], "relaxed_in": "r²SCAN", "starting_structure": "a calculated one from the Alexandria database"}, "values": {"mean_charges_e": {"Rb": 0.88, "K": 0.88, "Tl": 0.82, "F": -0.86}, "mean_basin_volumes_Å3": {"Rb": 25.5, "K": 19.9, "Tl": 29.6, "F": 17.1}}, "ground_state": {"method": "r²SCAN", "program": "our DFT code", "energy_above_hull_meV_per_atom": 20, "magnetic_order": "none"}, "run_times": {"this_property": ["Our DFT code, r²SCAN single point with Bader charges (12 atoms, 160 k-points): 33 s on 4 vCPUs (Intel Xeon)."]}}